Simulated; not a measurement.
{"formula": "Ca3GaBi3", "space_group": "Pnma", "property": "relaxed structure and formation energy", "method": {"name": "r²SCAN+rVV10", "program": "our DFT code"}, "notes": ["A learned potential took the relaxation's first steps, and DFT finished it. No distortion of lower symmetry was looked for, except any that an order of spins or orbitals brings, so the crystal may be unstable against one.", "The values with spin–orbit coupling rest on a further run, with no atom moved. All the others leave it out. In our tests on six compounds, our DFT code and VASP differed by 0.01 eV per atom on average in the coupling's effect on the formation energy.", "The hull is built from a list of measured and predicted phases of these elements, in the same method. Most of those were relaxed by a learned potential and then loosely by DFT, which in a few left the potential's cell as it was.", "Without spin–orbit coupling, which lowers free atoms of Tl, Pb, Bi and Po, the cohesive energy is too high.", "A label such as Ca1 counts that element's sites, in the structure's order.", "The formation energy is relative to fcc Ca, α-Ga and rhombohedral Bi.", "Our list of phases has no other structure of this formula, so none was compared."], "caution": "Some of these results are doubtful; see the notes after them.", "structure": {"cell": {"a": 13.031, "b": 4.565, "c": 14.464}, "sites": [["Ca", "4c", 0.0531, 0.25, 0.1152], ["Ca", "4c", 0.2754, 0.25, 0.2734], ["Ca", "4c", 0.3541, 0.25, 0.9953], ["Ga", "4c", 0.0724, 0.25, 0.7039], ["Bi", "4c", 0.0421, 0.25, 0.3493], ["Bi", "4c", 0.1201, 0.25, 0.8947], ["Bi", "4c", 0.2614, 0.25, 0.6114]], "relaxed_in": "r²SCAN+rVV10", "before_relaxation": {"source": "a guess, made by putting other elements into another crystal's structure, and relaxing or resizing it with learned potentials", "space_group": "Pnma", "cell": {"a": 13.15, "b": 4.6, "c": 14.539}, "sites": [["Ca", "4c", 0.0537, 0.25, 0.1149], ["Ca", "4c", 0.2762, 0.25, 0.2743], ["Ca", "4c", 0.3509, 0.25, 0.9972], ["Ga", "4c", 0.0694, 0.25, 0.7011], ["Bi", "4c", 0.0419, 0.25, 0.3518], ["Bi", "4c", 0.1191, 0.25, 0.8938], ["Bi", "4c", 0.2629, 0.25, 0.6138]]}}, "values": {"formation_energy_eV_per_atom": -0.825, "energy_above_hull_meV_per_atom": 7, "cohesive_energy_eV_per_atom": 3.3, "band_gap_eV": 0.0, "states_at_fermi_level_per_eV_per_atom": 0.04, "unenhanced_sommerfeld_coefficient_mJ_per_K2_per_mol_of_atoms": 0.1, "density_g_per_cm3": 6.31, "volume_Å3_per_atom": 30.73, "magnetic_order": "none", "formation_energy_with_spin_orbit_eV_per_atom": -0.81, "band_gap_with_spin_orbit_eV": 0.0, "states_at_fermi_level_with_spin_orbit_per_eV_per_atom": 0.08, "dimensions_of_bonding": 3, "is_polar": false, "nearest_neighbours_Å": {"Ga–Bi": 2.8, "Ca–Bi": 3.19}, "neighbours": {"Ca1": "6 Bi at 3.21 to 3.39 Å, 1 Ca at 3.69 Å and 2 Ga at 3.84 Å", "Ca2": "5 Bi (2 at 3.19, 1 at 3.23 and 2 at 3.31 Å), 2 Ga at 3.19 Å and 1 Ca at 3.69 Å [1 more Bi at 3.90 Å]", "Ca3": "6 Bi at 3.21 to 3.39 Å [octahedron, angles 79 to 97°]", "Ga": "4 Bi (1 at 2.80 and 3 at 2.83 Å) and 6 Ca (2 at 3.19, 2 at 3.84 and 2 at 3.90 Å)", "Bi1": "2 Ga at 2.83 Å (107° apart) and 5 Ca (1 at 3.23, 1 at 3.32 and 3 at 3.39 Å) [1 more Ca at 3.90 Å]", "Bi2 and Bi3": "1 Ga at 2.80 to 2.83 Å and 6 Ca at 3.19 to 3.38 Å"}, "lowest_mixture_of_other_formulas": [{"formula": "Ca5Ga2Bi6", "space_group": "Pbam", "share_of_atoms": 0.58, "formation_energy_eV_per_atom": -0.751, "structure_is_by_analogy": true}, {"formula": "Ca11GaBi9", "space_group": "Iba2", "share_of_atoms": 0.375, "formation_energy_eV_per_atom": -1.006, "structure_is_by_analogy": true}, {"formula": "CaGa4", "space_group": "I4/mmm", "share_of_atoms": 0.045, "formation_energy_eV_per_atom": -0.43, "structure_is_from": "the Materials Project"}], "energy_above_that_mixture_meV_per_atom": 7}, "notes_on_the_results": {"notes": ["The states at the Fermi level are averaged over about 0.1 eV. Its bands overlap so little that this average may be what gives it most of them, so they and the Sommerfeld coefficient are only rough.", "The relaxed crystal is itself among the listed phases, one built by analogy with a form of Ca₃GaAs₃.", "No moments survive from a start with parallel spins.", "It has no gap, as the valence and conduction bands overlap, by at least 0.03 eV.", "With spin–orbit coupling it has no gap, as the valence and conduction bands overlap by at least 0.02 eV. Without it there is none, as they overlap by at least 0.03 eV. The two overlaps come from different k-points, so a change in them needn't all be the coupling's.", "Its bands, in r²SCAN+rVV10, touch or overlap only slightly, and that functional can close a real gap."], "on_the_method": {"known_error": "On compounds with a large volume per atom in our tests, it missed measured formation enthalpies by 0.06 eV per atom and volumes by 1.7% on average. Its competing phases and elements may have used any of our builds. Put on one zero, their energies agreed within 0.13 meV per atom in nine of ten, but about one magnetic run in fifty ended in another state."}}, "run_times": {"relaxation_and_ground_state": ["The learned potential PET-MAD, first guess at the structure, which DFT may not use (28 atoms): 12 s on 4 vCPUs (AMD EPYC).", "Our DFT code, r²SCAN+rVV10 single point, 4 runs (28 atoms): from 8 s (40 k-points, light settings) to 32 s (40 k-points, spin-polarised, light settings) on 16 vCPUs, summing to 94 s.", "Our DFT code, r²SCAN+rVV10 relaxation (28 atoms, 60 k-points, 6 steps): 81 s on 16 vCPUs (Intel Xeon).", "Our DFT code, r²SCAN+rVV10 single point with band energies, 3 runs (28 atoms, 81 k-points): from 43 s (bands at 19 k-points) to 77 s (bands at 87 k-points) on 16 vCPUs (Intel Xeon), summing to 2.7 min.", "Our DFT code, r²SCAN+rVV10 single point with density of states (28 atoms, 24 k-points, 192-point k-mesh for the density of states): 95 s on 16 vCPUs (Intel Xeon).", "Our DFT code, r²SCAN+rVV10+SOC single point with density of states (28 atoms, 24 k-points, 192-point k-mesh for the density of states): 26 min on 16 vCPUs (Intel Xeon).", "Our DFT code, r²SCAN+rVV10+SOC single point with band energies (28 atoms, 24 k-points, bands at 13 k-points): 85 s on 16 vCPUs (Intel Xeon).", "Together these used 9.2 vCPU-hours."]}}